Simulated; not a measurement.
{"formula": "BaCu8P4", "space_group": "I4/m", "property": "surface energy and work function", "of": {"face": "(0 0 1)", "termination": "BaCu8P4, with BaCu8P4 at 1.92 Å beneath it as cut"}, "method": {"name": "r²SCAN on a slab", "program": "dft", "known_error": "In our r²SCAN tests, work functions were 0.2 eV too low on average and up to 0.7 (37 faces of 16 crystals), and five elements' mean surface energies within 21% of measurement; compounds' are untested."}, "notes": ["The surface stress is rough: in our test on one face of a metal, it went from 0.8 to 1.9 N/m with the mesh and the thickness.", "The cut breaks 19.4 Cu–Cu (2.62 to 2.72 Å), 15.5 Cu–P (2.35 to 2.57 Å) and 7.8 Ba–P (3.41 Å) bonds per nm², for the two new faces together.", "The slab is bare and stoichiometric. A learned potential (PET-OMat) chose its cut and starting positions, from which r²SCAN relaxed it. A reconstruction may have been missed, and no other thickness was tried."], "values": {"surface_energy_J_per_m2": 0.96, "work_function_eV": 4.33, "tensile_surface_stress_averaged_over_directions_N_per_m": 1.0, "outer_atoms_move_out_from_slab_middle_A": {"Cu": {"least": -0.24, "greatest": -0.13}, "P": 0.12, "Ba": -0.02}}, "structure": {"cell": {"a": 10.145, "c": 3.835}, "sites": [["Ba", "2a", 0, 0, 0], ["Cu", "8h", 0.0128, 0.3664, 0], ["Cu", "8h", 0.2286, 0.6604, 0], ["P", "8h", 0.233, 0.4235, 0]], "relaxed_in": "r²SCAN", "starting_structure": "a measured one from the Crystallography Open Database", "slab": {"atoms": 78, "thickness_A": 11.5, "surface_cell": {"a": 10.14, "b": 10.14, "gamma": 90.0}}}, "ground_state": {"method": "r²SCAN", "program": "dft", "energy_above_hull_meV_per_atom": 0, "magnetic_order": "none"}, "run_times": {"this_property": ["The learned potential PET-OMat, first guess at the structure, which DFT may not use (13 atoms): 7 s on 4 vCPUs (Intel Xeon).", "The learned potential PET-OMat, screening and relaxations of candidate slabs, 4 runs (at most 112 atoms): from 61 s (1 face) to 9.0 min (15 faces) on 16 vCPUs (AMD EPYC), summing to 14 min.", "r²SCAN relaxation in a fixed cell, 4 runs (cell with vacuum): from 81 s (78 atoms, 16 k-points, 5 steps) to 6.7 min (78 atoms, 20 k-points, 7 steps) on 16 vCPUs (AMD EPYC), summing to 13 min.", "r²SCAN single point, 5 runs: from 85 s (78 atoms, 36 k-points, cell with vacuum) to 5.0 min (78 atoms, 30 k-points, cell with vacuum) on 16 vCPUs (AMD EPYC), summing to 13 min.", "r²SCAN single point (13 atoms, 1,260 k-points): 3.5 min on 4 vCPUs (Intel Xeon Platinum 8488C).", "r²SCAN single point (13 atoms, 1,224 k-points): 1.9 min on 16 vCPUs (AMD EPYC).", "Together these used 11 vCPU-hours.", "These runs were for 4 cuts of its faces together."]}}